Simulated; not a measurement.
{"formula": "HgIr(PO4)2", "space_group": "C2/m", "property": "Mössbauer parameters", "of": {"nucleus": "193Ir"}, "method": {"name": "r²SCAN", "program": "dft", "known_error": "These runs use the DFT code's usual PAW data, as the ground state did."}, "notes": ["The hyperfine field rests on the calculated magnetic order, leaves out its orbital and dipolar parts, which can be as large, and isn't given as a value. It has hardly been tested at this nucleus, and may be several times off.", "Spin–orbit coupling is left out, which can move the gradients at and beside Hg and Ir. In our tests it moved some heavy elements' by next to nothing, and Bi's in Bi₂Se₃ by over half.", "The gradients are those of the magnetic state, whose order, uneven filling of the orbitals or slight distortion can give a site a gradient or an asymmetry that the structure's symmetry forbids.", "The gradient at Ir depends on how its open d shell is filled, which spin–orbit coupling, left out here, can change. In our tests on four salts of Fe with nearly degenerate d orbitals, the splittings were mostly 1.6 to 3 times too large.", "The remaining notes are on the crystal's structure and ground state.", "Without a U, r²SCAN can turn an insulating oxide or halide with moments into a metal.", "The magnetic orders were compared without spin–orbit coupling, which is strong on Ir, and can change which is lowest.", "r²SCAN can give a metal moments that are too large, or that the real one lacks, and can choose the wrong order."], "caution": "The crystal's structure or ground state is in some doubt; see the notes after the results.", "values": {"sites": {"Ir": {"isomer_shift_mm_per_s": -1.62, "quadrupole_splitting_mm_per_s": -2.92, "Vzz_1e21_V_per_m2": -18.9, "asymmetry": 0.15, "Vzz_axis": "at 39° to its shortest bond (to O)", "contact_hyperfine_field_T": null}}}, "structure": {"cell": {"a": 8.133, "b": 5.247, "c": 7.37, "beta": 96.37}, "sites": [["Hg", "2a", 0, 0, 0], ["Ir", "2c", 0, 0, 0.5], ["P", "4i", 0.3371, 0, 0.2939], ["O", "4i", 0.2351, 0, 0.4547], ["O", "4i", 0.2452, 0, 0.102], ["O", "8j", 0.0485, 0.2611, 0.6951]], "relaxed_in": "r²SCAN", "starting_structure": "a calculated one from the Alexandria database"}, "ground_state": {"method": "r²SCAN", "program": "dft", "energy_above_hull_meV_per_atom": 28, "magnetic_order": "ferromagnetic", "kind_of_order_is_decided_in_this_method": false}, "notes_on_the_results": {"notes": ["The parameters are for atoms at rest. Velocities are for the γ ray of 73 keV. The splitting has the sign of eQVzz, for the ground level's tabulated quadrupole moment Q of +751 mb (Stone, IAEA, INDC(NDS)-0833, 2021).", "At Ir the calculation gives a contact hyperfine field of −31.3 T, counted as positive along the crystal's net spin moment.", "By Löwdin's projections in the DFT code, Ir's d orbitals hold 6.94 electrons, and dxy + dx²−y² − (dxz + dyz)/2 − dz² is −0.23, with z along the axis of Vzz. These counts move charge from anions to cations, so they compare only between sites with like neighbours, and to about 0.03 electron. A positive imbalance makes Vzz more positive, but uneven p orbitals, which aren't counted, often outweigh it.", "The isomer shift is against Ir metal, from the density at the nucleus by a straight line that is fitted to the measured shifts of 7 sites. So few sites make the known error itself unsure, and five of them are complex ions, which we calculated in salts of our own choice.", "The remaining notes are on the crystal's structure and ground state.", "The magnetic order is undecided, since the lowest states are too close to rank with confidence.", "The ground state's Fermi level lies about 0.4 eV below a gap of about 1.6 eV, with 1 hole between them for every 12 atoms.", "We don't give the band gap with spin–orbit coupling, which is in doubt."]}, "run_times": {"this_property": ["r²SCAN single point with electric field gradients (12 atoms, 1,183 k-points, spin-polarised): 36 s on 16 vCPUs (Intel Xeon).", "r²SCAN single point with electric field gradients on a coarser k-mesh as a check (12 atoms, 588 k-points, spin-polarised): 2.4 min on 4 vCPUs (Intel Xeon).", "r²SCAN single point (12 atoms, 588 k-points, spin-polarised): 24 s on 16 vCPUs (AMD EPYC).", "Together these used 26 vCPU-minutes."]}}